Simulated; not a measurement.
{"formula": "BaLaAuTe3", "space_group": "P2_1/m", "property": "relaxed structure and formation energy", "method": {"name": "r²SCAN+rVV10", "program": "our DFT code"}, "notes": ["The values with spin–orbit coupling rest on a further run, with no atom moved. All the others leave it out. In our tests on six compounds, our DFT code and VASP differed by 0.01 eV per atom on average in the coupling's effect on the formation energy.", "The hull is built from a list of measured and predicted phases of these elements, in the same method. Most of those were relaxed by a learned potential and then loosely by DFT, which in a few left the potential's cell as it was.", "In our tests the cohesive energies of 22 transition metals missed by 0.4 eV per atom on average, and a compound carries its elements' errors in proportion.", "A label such as Te1 counts that element's sites, in the structure's order.", "The formation energy is relative to bcc Ba, double hcp La, fcc Au and trigonal Te.", "Without spin–orbit coupling, a narrow gap in r²SCAN+rVV10 of a compound of Sb, Te, Hg or Tl can be too wide as well as too narrow."], "values": {"formation_energy_eV_per_atom": -1.487, "energy_above_hull_meV_per_atom": 41, "cohesive_energy_eV_per_atom": 4.45, "band_gap_eV": 0.72, "gap_is_direct": false, "least_direct_gap_eV": 0.77, "density_g_per_cm3": 6.75, "volume_Å3_per_atom": 35.1, "magnetic_order": "none", "formation_energy_with_spin_orbit_eV_per_atom": -1.476, "band_gap_with_spin_orbit_eV": 0.64, "least_direct_gap_with_spin_orbit_eV": 0.73, "dimensions_of_bonding": 3, "is_polar": false, "nearest_neighbours_Å": {"Au–Te": 2.81, "La–Te": 3.14, "Ba–Te": 3.48}, "neighbours": {"Ba": "7 Te (2 at 3.48, 4 at 3.49 and 1 at 3.74 Å)", "La": "6 Te at 3.14 to 3.27 Å and 2 Au at 3.65 Å [LaTe₆ octahedron, angles 86 to 95°]", "Au": "4 Te (1 at 2.81, 2 at 2.83 and 1 at 3.01 Å), 2 Au at 3.18 Å and 2 La at 3.65 Å [AuTe₄ tetrahedron, angles 96 to 114°]", "Te1": "1 Au at 2.81 Å, 2 La at 3.21 Å and 3 Ba (2 at 3.49 and 1 at 3.74 Å)", "Te2": "3 La (2 at 3.22 and 1 at 3.27 Å) and 2 Ba at 3.49 Å", "Te3": "3 Au (2 at 2.83 and 1 at 3.01 Å), 1 La at 3.14 Å and 2 Ba at 3.48 Å"}, "shortest_distances_of_other_pairs_Å": {"Ba–Au": 3.78}, "lowest_mixture_of_other_formulas": [{"formula": "LaTe2", "space_group": "P4bm", "share_of_atoms": 0.5, "formation_energy_eV_per_atom": -1.642, "structure_is_from": "the Materials Project"}, {"formula": "BaTe", "space_group": "Fm-3m", "share_of_atoms": 0.333, "formation_energy_eV_per_atom": -2.114, "structure_is_from": "the Materials Project"}, {"formula": "Au", "share_of_atoms": 0.167}], "energy_above_that_mixture_meV_per_atom": 39}, "structure": {"cell": {"a": 9.406, "b": 4.562, "c": 10.108, "beta": 103.81}, "sites": [["Ba", "2e", 0.1906, 0.25, 0.2484], ["La", "2e", 0.6793, 0.25, 0.1658], ["Au", "2e", 0.0938, 0.25, 0.5907], ["Te", "2e", 0.0919, 0.25, 0.8678], ["Te", "2e", 0.5628, 0.25, 0.8342], ["Te", "2e", 0.7664, 0.25, 0.4853]], "relaxed_in": "r²SCAN+rVV10", "before_relaxation": {"source": "a calculated one from the Alexandria database", "space_group": "P2_1/m", "cell": {"a": 9.471, "b": 4.604, "c": 10.25, "beta": 103.71}, "sites": [["Ba", "2e", 0.1908, 0.25, 0.2496], ["La", "2e", 0.679, 0.25, 0.1662], ["Au", "2e", 0.0971, 0.25, 0.594], ["Te", "2e", 0.0932, 0.25, 0.8682], ["Te", "2e", 0.5631, 0.25, 0.8375], ["Te", "2e", 0.7663, 0.25, 0.4837]]}}, "notes_on_the_results": {"notes": ["DFT reaches this structure both by itself and after a learned potential has taken the relaxation's first steps. No distortion of lower symmetry was looked for, except any that an order of spins or orbitals brings, so the crystal may be unstable against one.", "Through its 7 Te, Ba shares faces with 2 Ba, edges with 2 Ba, 4 La and 3 Au, and corners with 6 La and 3 Au. Through its 6 Te, La shares edges with 4 Ba, 4 La and 2 Au, and corners with 6 Ba and 1 Au. Through its 4 Te, Au shares edges with 3 Ba, 2 La and 2 Au, and corners with 3 Ba, 1 La and 2 Au (Au–Te–Au 107°).", "The crystal lies 41 meV per atom above another structure of this formula, one from OQMD in space group Pnma. That structure has a formation energy of −1.527 eV per atom and 33.6 Å³ per atom, and is listed with 24 atoms in its primitive cell. On its own mesh of k-points, that structure's gap is 1.1 eV in r²SCAN+rVV10.", "No moments survive from a start with parallel spins.", "The band gap is indirect, from Γ to the zone-boundary point k = (0, 0, 0.5). The least direct gap lies at the zone-boundary point k = (0, 0, 0.5). Here k is in the reciprocal axes of the conventional cell."], "on_the_method": {"known_error": "On compounds with a large volume per atom in our tests, it missed measured formation enthalpies by 0.06 eV per atom and volumes by 1.7% on average. Its competing phases and elements may have used any of our builds. Put on one zero, their energies agreed within 0.13 meV per atom in nine of ten, but about one magnetic run in fifty ended in another state."}}, "run_times": {"relaxation_and_ground_state": ["The learned potential PET-MAD, first guess at the structure, which DFT may not use (12 atoms): 16 s on 4 vCPUs (AMD EPYC).", "Our DFT code, r²SCAN+rVV10 single point, 3 runs (12 atoms): from 14 s (30 k-points) to 24 s (24 k-points, spin-polarised) on 4 vCPUs (AMD EPYC), summing to 56 s.", "Our DFT code, r²SCAN+rVV10 single point, 2 runs (12 atoms, 96 k-points): 11 to 12 s each on 16 vCPUs (AMD EPYC).", "Our DFT code, r²SCAN+rVV10 relaxation, 3 runs (12 atoms): from 11 s (24 k-points, 6 steps) to 22 s (48 k-points, 8 steps) on 16 vCPUs (AMD EPYC), summing to 46 s.", "Our DFT code, r²SCAN+rVV10 single point with band energies, 3 runs (12 atoms, 60 k-points): from 8 s (bands at 11 k-points) to 21 s (bands at 125 k-points) on 16 vCPUs (AMD EPYC), summing to 41 s.", "Our DFT code, r²SCAN+rVV10+SOC single point with band energies (12 atoms, 30 k-points, bands at 12 k-points): 22 s on 16 vCPUs (AMD EPYC).", "Together these used 40 vCPU-minutes."]}}